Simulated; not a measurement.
{"formula": "Zr5Co2", "space_group": "C2/c", "property": "relaxed structure and formation energy", "method": {"name": "r²SCAN", "program": "dft", "known_error": "On alloys and other crystals with few anions or none in our tests, it missed measured formation enthalpies by 0.05 eV per atom and volumes by 1.5% on average. Its competing phases and elements may have used any of our builds. Put on one zero, their energies agreed within 0.13 meV per atom in nine of ten, but about one magnetic run in fifty ended in another state."}, "notes": ["A learned potential took the relaxation's first steps, and DFT finished it. No distortion of lower symmetry was looked for, except any that an order of spins or orbitals brings, so the crystal may be unstable against one.", "The hull is built from a list of measured and predicted phases of these elements, in the same method. Most of those were relaxed by a learned potential and then loosely by DFT, which in a few left the potential's cell as it was.", "In our tests the cohesive energies of 22 transition metals missed by 0.4 eV per atom on average, and a compound carries its elements' errors in proportion.", "The states at the Fermi level are averaged over about 0.1 eV.", "A label such as Zr1 counts that element's sites, in the structure's order.", "The formation energy is relative to ω-Zr (lower in r²SCAN than its usual form) and ferromagnetic fcc Co (lower in r²SCAN than its usual form).", "Our list of phases has no other structure of this formula, so none was compared.", "r²SCAN puts the magnetic metals Cr, Fe and Co too low in energy beside many of their compounds, so one that has been made can seem unstable, most of all where that element is among its competing phases. In our tests, the formation energies of CoSb, Co₂P, Zr₂Co, HfCo₂, FeGe, FeSi and Cr₃Si lay about 0.1 to 0.2 eV per atom above measured ones, but those of Pt's alloys with Cr or Fe (CrPt₃, FePt, FePt₃ and Fe₃Pt) lay about as far below."], "values": {"formation_energy_eV_per_atom": -0.127, "energy_above_hull_meV_per_atom": 54, "cohesive_energy_eV_per_atom": 5.54, "band_gap_eV": 0.0, "states_at_fermi_level_per_eV_per_atom": 0.78, "unenhanced_sommerfeld_coefficient_mJ_per_K2_per_mol_of_atoms": 1.84, "density_g_per_cm3": 6.9, "volume_Å3_per_atom": 19.74, "magnetic_order": "none", "dimensions_of_bonding": 3, "is_polar": false, "nearest_neighbours_Å": {"Zr–Co": 2.51}, "neighbours": {"Zr1": "4 Co (2 at 2.59 and 2 at 2.60 Å) and 10 Zr at 3.20 to 3.59 Å", "Zr2": "4 Co (2 at 2.51 to 2.55 and 2 at 3.30 to 3.60 Å, the nearest two 137° apart) and 11 Zr at 3.20 to 3.59 Å", "Zr3": "3 Co (1 at 2.53, 1 at 2.63 and 1 at 3.00 Å, the nearest two 98° apart) and 10 Zr at 3.21 to 3.47 Å", "Co": "8 Zr (6 at 2.51 to 2.63 and 2 at 3.00 to 3.30 Å)"}, "shortest_distances_of_other_pairs_Å": {"Co–Co": 3.9}, "lowest_mixture_of_other_formulas": [{"formula": "ZrCo", "space_group": "Pm-3m", "share_of_atoms": 0.571, "formation_energy_eV_per_atom": -0.318, "structure_is_from": "the Materials Project"}, {"formula": "Zr", "share_of_atoms": 0.429}], "energy_above_that_mixture_meV_per_atom": 54}, "structure": {"cell": {"a": 15.144, "b": 5.86, "c": 6.254, "beta": 95.36}, "sites": [["Zr", "4e", 0, 0.0673, 0.25], ["Zr", "8f", 0.0949, 0.3945, 0.9232], ["Zr", "8f", 0.217, 0.0686, 0.3094], ["Co", "8f", 0.1091, 0.1995, 0.5703]], "relaxed_in": "r²SCAN", "before_relaxation": {"source": "a calculated one from the Alexandria database", "space_group": "C2/c", "cell": {"a": 15.221, "b": 5.851, "c": 6.287, "beta": 95.67}, "sites": [["Zr", "4e", 0, 0.0728, 0.25], ["Zr", "8f", 0.0951, 0.3958, 0.9246], ["Zr", "8f", 0.2176, 0.0748, 0.3058], ["Co", "8f", 0.1091, 0.194, 0.5725]]}}, "notes_on_the_results": {"notes": ["No lower state came from starting with parallel or opposed spins."]}, "run_times": {"relaxation_and_ground_state": ["The learned potential PET-OMat, first guess at the structure, which DFT may not use (14 atoms): 13 s on 4 vCPUs (Intel Xeon).", "r²SCAN single point (14 atoms, 36 k-points, spin-polarised): 16 s on 16 vCPUs (AMD EPYC).", "r²SCAN single point (14 atoms, 384 k-points): 38 s on 4 vCPUs (Intel Xeon 6975P-C).", "r²SCAN relaxation (14 atoms, 162 k-points, 8 steps): 17 s on 16 vCPUs (AMD EPYC).", "r²SCAN single point, 10 runs (light settings): from 7 s (14 atoms, 192 k-points) to 51 s (28 atoms, 120 k-points, spin-polarised) on 16 vCPUs (AMD EPYC), summing to 4.6 min.", "r²SCAN single point with band energies (14 atoms, 192 k-points, bands at 233 k-points): 28 s on 16 vCPUs (AMD EPYC).", "Together these used 93 vCPU-minutes."]}}